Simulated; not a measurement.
{"formula": "YTaO4", "space_group": "I4_1/a", "property": "point defect", "of": {"defect": "Y on Ta's site"}, "method": {"name": "r²SCAN supercell at one k-point, searched from several starting structures in PBEsol, corrected for its size, and set against HSE06's band edges", "program": "VASP 6.6.1, with our DFT code for the band edges and the permittivity, and pydefect 0.10.1 for the correction"}, "notes": ["Charges from 0 to −2 were calculated, in a supercell of 60 atoms whose images lie 9.9 Å apart. There, at one mean-value k-point, away from Γ, VASP relaxed ten defect structures with PBEsol, and then, with r²SCAN, the best at each charge that the defect held. A relaxation stops, often at its first step in the second functional, once it is predicted to gain under 4 meV more in the first or 8 meV in the second, and that gain is counted. One that runs out of steps may have up to 50 meV left. The size correction (after Kumagai and Oba) uses a static permittivity of 15 to 21 by axis.", "The remaining notes are on the crystal's structure and ground state.", "In a wide-gap oxide of Ti, V, Nb, Ta, Mo or W, the gap in r²SCAN is typically 0 to 15% below the measured edge of absorption, by our tests."], "caution": "Some of these results are doubtful; see the notes after them.", "structure": {"origin_choice": 2, "cell": {"a": 5.198, "c": 10.96}, "sites": [["Y", "4a", 0, 0.25, 0.125], ["Ta", "4b", 0, 0.25, 0.625], ["O", "16f", 0.1793, 0.0015, 0.7156]], "relaxed_in": "r²SCAN", "starting_structure": "a guess, made by putting other elements into another crystal's structure, and relaxing or resizing it with learned potentials"}, "values": {"host_band_gap_eV": 6.06, "stable_charges": [0, -1, -2], "further_charges_may_be_stable": true, "transition_levels": [{"charges": "0/-1", "above_valence_band_eV": 1.17, "below_conduction_band_eV": 4.88}, {"charges": "-1/-2", "above_valence_band_eV": 1.22, "below_conduction_band_eV": 4.83}], "formation_energy_with_fermi_level_at_valence_band_top_eV": {"0": 3.15, "-1": 4.32, "-2": 5.54}, "formation_energy_with_fermi_level_in_mid_gap_eV": -0.52, "growth_for_these_energies": {"favours_the_defect": "most", "chemical_potentials_from_elements_at_0_K_eV": {"Y": -8.14, "Ta": -8.74}, "in_equilibrium_with": ["O₂ gas at 1000 K and 1 bar", "solid Y₃TaO₇ from the Materials Project"]}, "opposite_growth": {"chemical_potentials_from_elements_at_0_K_eV": {"Y": -3.9, "Ta": -0.05}, "in_equilibrium_with": ["solid YTa₃O₉ from the Materials Project", "solid Ta₄O₅ (structure by analogy)"], "adds_to_formation_energy_eV": 4.46}, "unpaired_electrons": {"0": 0, "-1": 1, "-2": 0}, "capture_of_a_carrier": {"charge_before": -1, "captures": "electron", "zero_phonon_line_eV": 4.84, "relaxation_energy_eV": 1.41, "mean_phonon_energy_meV": 53, "huang_rhys_factor": 26.5, "classical_barrier_to_nonradiative_capture_eV": 2.09, "emission_peak_if_radiative_eV": 3.43, "emission_width_at_300_K_eV": 0.73}}, "ground_state": {"method": "r²SCAN", "program": "our DFT code", "energy_above_hull_meV_per_atom": 15, "magnetic_order": "none"}, "notes_on_the_results": {"notes": ["Aligned by the mean electrostatic potential, HSE06's valence-band top lies 0.71 eV below r²SCAN's, and its conduction-band bottom 0.40 eV above r²SCAN's, whose gap is 4.94 eV with the supercell's settings. These values leave out spin–orbit coupling, which narrows the ground state's gap by 0.02 eV. Unless it is said below, a deep level stays put while those edges move, so its depth changes by that edge's shift.", "At a charge of −2, it has 8 O at 2.17 to 2.63 Å, where Ta had 8 O at 1.88 to 2.74 Å. At a charge of −1, with one unpaired electron and 79% of the atoms' spin on two O, it has 7 O at 2.16 to 2.62 Å, where Ta had 7 O at 1.88 to 2.74 Å. At a charge of 0, it has 6 O at 2.11 to 2.40 Å, where Ta had 4 O at 1.88 Å, and lies 0.3 Å off the site, and one O atom has moved 1.3 Å off its site, and two O have formed a bond of 1.49 Å.", "At a charge of −1 the defect can capture an electron from the conduction-band bottom, which frees 4.84 eV. The atoms then move, by 4.2 amu^½ Å in mass-weighted distance, and give 1.41 eV to phonons, so the emission peaks at 3.43 eV. Of that relaxation, 0.40 eV is the correction for the cell's size, mostly for the ions' polarisation beyond it. The motion and its forces are only those within the cell. By the forces that set off that motion, the phonons' mean energy is 53 meV, and so the Huang–Rhys factor is 26. That makes the band 0.64 eV wide at half its height in the cold, and 0.73 eV at 300 K. The two states' parabolas cross 2.1 eV up, which is the classical barrier to capture without light. Any error in HSE06's gap passes into these energies. Stiff modes rule the phonons' mean energy, so the Huang–Rhys factor is a lower bound. The electron is taken from its band's edge, though by this method it first traps itself in this crystal, by 0.72 eV, which would lower the zero-phonon line by as much. In our tests in GaN, this method's emission peaks were 0.15 to 0.9 eV too low.", "No run was made at a positive charge, since the search stops where PBEsol shows no level of the defect's own for more holes, so such a state isn't ruled out.", "O₂ is taken as no richer than at 1000 K and 1 bar, and all else is at 0 K. With the Fermi level less than 3.29 eV below the conduction-band bottom its energy is below zero, so it would form until it had pushed the Fermi level back.", "The charge −1 is stable by only 0.03 eV, which is within this method's error, so it may not be stable at all. This Y has no valence electron left to give once the defect's charge is −2, so at 0 the further holes are on the host's atoms. Only the nearest neighbours are listed, so longer bonds may be left out. Where Y has a partly filled d shell, its levels are less sure, since r²SCAN misplaces such a shell. In such a compound of Ta, HSE06's gap may be too wide as well as too narrow, and the levels' depths err with it. The edges' error also passes into the formation energies of charged states, and of those with a shallow or localised carrier.", "The remaining notes are on the crystal's structure and ground state.", "The crystal lies 15 meV per atom above another structure of this formula, a measured one (COD 1535553) in space group P2/c."], "on_the_method": {"known_error": "This sort of defect wasn't checked systematically, but donors' levels deeper than 0.1 eV were 0.4 eV from measured ones on average, and anion vacancies' 0.6 eV; formation energies were 0.5 eV off for Schottky and Frenkel pairs, nearly all in halides, and a like calculation of neutral oxygen vacancies was 0.8 eV off."}}, "run_times": {"this_property": ["Our DFT code, r²SCAN single point (12 atoms, 75 k-points): 7 s on 4 vCPUs (Intel Xeon).", "Our DFT code, HSE06 single point with band energies (12 atoms, 32 k-points, bands at 4 k-points): 28 s on 16 vCPUs (Intel Xeon).", "Our DFT code, r²SCAN single point with band energies (12 atoms, 128 k-points, bands at 4 k-points): 9 s on 4 vCPUs (Intel Xeon).", "Our DFT code, r²SCAN DFPT Γ-point phonons, permittivity and Born charges with their ground state (12 atoms, 75 k-points, further k-points of its own for the field's response): 15 s on 16 vCPUs (AMD EPYC).", "pydefect, finite-size charge corrections, 11 runs: 2 to 3 s each on 4 vCPUs (Intel Xeon), summing to 28 s.", "Its runs, timed or not, include those on the perfect crystal, and any on an element, but not those behind its hull of competing phases."]}}